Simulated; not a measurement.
{"formula": "WS2", "space_group": "P6_3/mmc", "property": "infrared spectrum", "method": {"name": "r²SCAN+rVV10, from the harmonic vibrations at Γ and the Born charges, with the response to a field in r²SCAN", "program": "dft", "known_error": "In our tests of r²SCAN on 200 measured infrared and Raman lines of 41 crystals, half of the frequencies were within 1.6% and nine in ten within 7%, soft ones worst, but no intensity was compared with a measurement."}, "notes": ["The lines are at their harmonic, transverse frequencies. Stability away from Γ wasn't calculated. Intensities are areas, averaged over directions and for a mole of the formula as it's written. A relative one has the largest as 100, and is null where symmetry forbids the line. Brackets give the direction of the field that is absorbed. Only the main shares of the kinetic energy are given. A line with no motion named may still stretch bonds.", "The values leave out spin–orbit coupling.", "The remaining notes are on the crystal's structure and ground state.", "The gap in r²SCAN+rVV10 is typically 20 to 30% too narrow, by our tests."], "structure": {"cell": {"a": 3.17, "c": 12.492}, "sites": [["W", "2c", "1/3", "2/3", 0.25], ["S", "4f", "1/3", "2/3", 0.6249]], "relaxed_in": "r²SCAN+rVV10", "starting_structure": "a measured one from the Crystallography Open Database"}, "values": {"infrared_active_lines": 2, "strongest_line_cm-1": 356, "its_intensity_km_per_mol": 7.07, "total_intensity_km_per_mol": 9.26, "highest_polar_longitudinal_frequency_cm-1": 438, "lines": [{"frequency_cm-1": 25, "symmetry": "E2g", "relative_intensity": null, "raman_active": true, "kinetic_energy": "W 75%, S 25%"}, {"frequency_cm-1": 43, "symmetry": "B1g", "relative_intensity": null, "raman_active": false, "kinetic_energy": "W 75%, S 25%"}, {"frequency_cm-1": 296, "symmetry": "E2u", "relative_intensity": null, "raman_active": false, "kinetic_energy": "S 100%"}, {"frequency_cm-1": 298, "symmetry": "E1g", "relative_intensity": null, "raman_active": true, "kinetic_energy": "S 100%"}, {"frequency_cm-1": 356, "symmetry": "E1u (⊥ c)", "relative_intensity": 100, "raman_active": false, "kinetic_energy": "S 74%, W 26%", "motion": "stretches W–S"}, {"frequency_cm-1": 356, "symmetry": "E2g", "relative_intensity": null, "raman_active": true, "kinetic_energy": "S 75%, W 25%", "motion": "stretches W–S"}, {"frequency_cm-1": 421, "symmetry": "B2u", "relative_intensity": null, "raman_active": false, "kinetic_energy": "S 100%", "motion": "stretches W–S"}, {"frequency_cm-1": 427, "symmetry": "A1g", "relative_intensity": null, "raman_active": true, "kinetic_energy": "S 100%", "motion": "stretches W–S"}, {"frequency_cm-1": 438, "symmetry": "A2u (∥ c)", "relative_intensity": 31, "raman_active": false, "kinetic_energy": "S 74%, W 26%", "motion": "stretches W–S"}, {"frequency_cm-1": 442, "symmetry": "B1g", "relative_intensity": null, "raman_active": false, "kinetic_energy": "S 75%, W 25%", "motion": "stretches W–S"}]}, "measured": ["The measured highest infrared-active phonon that isn't an LO mode is 438 cm⁻¹, at 300 K, by infrared reflectance, on a pressed pellet (Luttrell et al., arXiv:cond-mat/0601107, 2006).", "A measured frequency includes anharmonicity, which a harmonic one leaves out, and a mode that the measurement doesn't see can lie higher."], "ground_state": {"method": "r²SCAN+rVV10", "program": "dft", "energy_above_hull_meV_per_atom": 0, "magnetic_order": "none"}, "notes_on_the_results": {"notes": ["By symmetry, the optical modes are A1g + E1g + 2E2g, seen in Raman spectra alone; A2u + E1u, seen in infrared spectra alone; and 2B1g + B2u + E2u, seen in neither.", "The Born charges, as means over directions and each element's atoms, are −0.39 for W and 0.19 for S."]}, "run_times": {"this_property": ["r²SCAN+rVV10 finite-difference Γ-point phonons with their ground state (6 atoms, 243 k-points): 23 s on 16 vCPUs (Intel Xeon).", "r²SCAN DFPT permittivity and Born charges with their ground state (6 atoms, 243 k-points, 400-point k-mesh for the field's response in a reduced basis): 63 s on 4 vCPUs (AMD EPYC).", "Together these used 10 vCPU-minutes."]}}